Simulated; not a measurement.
{"material": "amorphous La₃₈Al₂₄Hf₂₁Si₁₇ oxide", "family": "amorphous high-κ oxides", "design": {"base": "La", "second": "Si", "second_percent": 17, "third": "Al", "third_percent": 24, "fourth": "Hf", "fourth_percent": 21, "nitrogen": 0}, "nominal_atomic_percent": {"Al": 8.92, "Hf": 7.81, "La": 14.13, "O": 62.83, "Si": 6.32}, "method": "One cell of this glass, which learned potentials quenched from the melt and DFT then relaxed. One cell's values scatter about the glass's. Springs kept the hot anions from pairing. So fast a quench leaves more disorder than a real glass has, and the composition may really crystallise or unmix. VASP then calculated the cells in r²SCAN+rVV10 at one k-point, without spin. A cell counts as relaxed if no force is over 0.15 eV/Å. A learned potential proposes how the ions follow a strain or a field, and directions in which it slides are pinned. That can leave one cell's modulus a fifth too high. The moduli are Voigt's averages, an upper bound. Neighbours are counted within 1.32 times the cation's usual distance to its three nearest anions, and their means are over the cations. The mean bond length averages each kind of bond's median. The formation energy is from the elements' crystals and molecules, whose runs had their own cutoff and k-meshes, with no correction. The electrons' responses are plain r²SCAN's. The spectrum is of independent electrons on a finer mesh, with the empty bands raised by HSE06's shift. Tauc's line is fitted where α is 30,000 to 200,000 per cm, and no gap is given where it ends well below the cells' lowest transitions. The index is at 633 nm, from ε∞ in a finite field, with that spectrum's dispersion.", "check_against_measurements": {"summary": "Against measurements on dense films and bulk glasses of oxides and oxynitrides, this method's mean error, and its root-mean-square error in a change, were: density 1% low and 5% (45 cases); Young's modulus 18% low and 21% (29 cases); index 1% high and 3% (34 cases); dielectric constant κ 3% low and 37% (76 cases); Tauc gap 13% low and 23% (31 cases, and 1 with no value). Over amorphous materials of all sorts, they were 1% high and 2% for 50 bond lengths, and 1% high and 13% for 53 coordination numbers. No formation energy or thermal conductivity was compared.", "properties": {"density": {"bar": "met", "least_change_taken_as_resolved": "12%"}, "Young's modulus": {"bar": "missed, with an error in a change of 21% (23% among films), against a bar of 11% and 64% for predicting no change", "least_change_taken_as_resolved": "26%"}, "refractive index": {"bar": "missed, with an error in a change of 4.1% among films, against a bar of 3.5% and 19% for predicting no change", "least_change_taken_as_resolved": "7%"}, "dielectric constant κ": {"bar": "missed, with an error in a change of 37% (45% among films), against a bar of 15% and 90% for predicting no change", "least_change_taken_as_resolved": "57%"}, "Tauc gap": {"bar": "missed, with an error in a change of 23%, against a bar of 9% and 39% for predicting no change", "least_change_taken_as_resolved": "26%"}, "mean bond length": {"bar": "missed, with an error in a change of 2.7% among films, against a bar of 2% and 22% for predicting no change", "least_change_taken_as_resolved": "4%"}, "mean coordination number": {"bar": "missed, with an error in a change of 13% (15% among films), against a bar of 10% and 69% for predicting no change", "least_change_taken_as_resolved": "17%"}}}, "atoms_in_the_cell": {"Al": 9, "Hf": 7, "La": 13, "O": 61, "Si": 7}, "density_g_per_cm3": 5.643, "youngs_modulus_gpa": 98.421, "mean_coordination": 5.639, "mean_bond_length_angstrom": 2.169, "formation_energy_ev_per_atom": -3.499, "bulk_modulus_gpa": 91.489, "shear_modulus_gpa": 37.261, "failures": [], "structure_from_the_learned_potential": {"cubic_cell_side_angstrom": 10.957, "positions_angstrom": {"Al": [[4.552, 0.948, 9.784], [9.352, 7.086, 5.778], [1.455, 6.14, 6.135], [10.84, 8.311, 2.856], [0.337, 2.183, 3.974], [1.298, 4.383, 8.622], [5.932, 1.988, 3.212], [10.323, 4.047, 6.32], [6.404, 2.681, 0.218]], "Hf": [[2.744, 3.481, 5.141], [2.595, 0.324, 3.947], [8.855, 8.475, 0.703], [10.528, 9.978, 5.547], [8.381, 1.356, 4.935], [5.821, 4.267, 5.162], [7.378, 9.53, 3.89]], "La": [[4.435, 4.394, 8.486], [4.277, 7.095, 3.458], [8.847, 1.992, 8.429], [5.011, 10.285, 1.723], [9.293, 0.809, 1.542], [2.898, 2.981, 1.027], [2.073, 7.296, 0.013], [5.124, 0.781, 6.386], [10.611, 9.38, 8.897], [5.688, 7.044, 10.735], [6.25, 8.035, 6.736], [1.578, 1.367, 7.923], [9.628, 5.401, 10.585]], "O": [[7.937, 8.04, 5.006], [1.962, 5.657, 4.442], [1.985, 2.437, 3.271], [10.935, 3.438, 7.928], [6.476, 2.244, 5.004], [1.375, 10.014, 6.931], [8.422, 4.489, 8.891], [1.6, 9.746, 10.518], [7.972, 6.879, 10.93], [8.499, 4.897, 1.946], [9.57, 0.528, 6.457], [0.882, 1.257, 0.836], [7.376, 9.314, 1.788], [0.628, 0.477, 4.396], [3.73, 6.066, 9.977], [6.394, 4.432, 0.511], [0.611, 3.334, 5.27], [7.048, 0.374, 8.287], [8.162, 6.403, 7.012], [9.026, 5.67, 4.527], [4.159, 4.12, 3.929], [6.632, 4.134, 7.067], [5.389, 6.219, 5.406], [8.042, 2.11, 10.952], [3.298, 0.755, 0.063], [2.382, 3.245, 9.422], [10.369, 9.543, 1.711], [9.827, 8.575, 6.891], [9.654, 2.175, 3.422], [5.799, 10.815, 10.464], [3.786, 0.792, 8.278], [2.761, 1.491, 5.697], [6.439, 8.77, 9.002], [5.309, 2.099, 1.512], [10.716, 8.145, 4.574], [4.099, 8.14, 1.187], [2.453, 5.21, 1.789], [6.182, 6.069, 8.578], [2.21, 4.792, 7.056], [2.454, 10.492, 2.069], [6.118, 6.279, 2.281], [6.992, 10.662, 5.511], [9.533, 7.18, 2.331], [7.272, 0.821, 2.983], [8.434, 9.967, 10.225], [9.214, 10.478, 4.057], [4.162, 9.395, 6.756], [6.588, 3.791, 3.171], [10.656, 0.69, 9.046], [8.93, 3.012, 6.097], [10.442, 7.723, 10.536], [4.535, 0.872, 3.695], [0.809, 5.57, 9.758], [1.33, 7.349, 2.472], [2.245, 7.567, 6.622], [10.931, 5.038, 2.702], [4.374, 3.37, 6.338], [10.713, 5.83, 6.382], [2.585, 9.411, 4.702], [5.245, 2.564, 9.851], [5.413, 9.006, 3.743]], "Si": [[1.422, 5.762, 2.885], [6.837, 4.883, 2.003], [7.435, 5.277, 7.885], [9.437, 5.686, 3.019], [1.881, 0.004, 0.586], [6.967, 10.218, 9.45], [2.64, 9.1, 6.317]]}}, "structure_relaxed_by_dft": {"cubic_cell_side_angstrom": 10.957, "positions_angstrom": {"Al": [[4.552, 0.95, 9.792], [9.365, 7.085, 5.776], [1.46, 6.13, 6.133], [10.853, 8.326, 2.867], [0.331, 2.183, 3.991], [1.308, 4.382, 8.64], [5.923, 1.997, 3.211], [10.325, 4.041, 6.332], [6.416, 2.682, 0.205]], "Hf": [[2.745, 3.479, 5.142], [2.58, 0.326, 3.947], [8.871, 8.487, 0.704], [10.505, 9.979, 5.553], [8.371, 1.355, 4.933], [5.816, 4.266, 5.166], [7.382, 9.529, 3.873]], "La": [[4.442, 4.386, 8.493], [4.264, 7.1, 3.45], [8.849, 1.982, 8.43], [4.999, 10.291, 1.729], [9.29, 0.807, 1.55], [2.913, 2.995, 1.047], [2.077, 7.301, 0.013], [5.117, 0.773, 6.378], [10.608, 9.391, 8.889], [5.696, 7.048, 10.727], [6.27, 8.036, 6.72], [1.59, 1.369, 7.933], [9.626, 5.405, 10.583]], "O": [[7.958, 8.05, 5.0], [1.967, 5.645, 4.442], [1.973, 2.43, 3.28], [10.941, 3.441, 7.944], [6.473, 2.248, 4.999], [1.368, 10.005, 6.932], [8.434, 4.486, 8.883], [1.593, 9.755, 10.517], [7.976, 6.892, 10.948], [8.498, 4.907, 1.944], [9.528, 0.504, 6.47], [0.878, 1.263, 0.851], [7.375, 9.329, 1.771], [0.619, 0.484, 4.434], [3.733, 6.083, 9.967], [6.392, 4.432, 0.505], [0.612, 3.333, 5.283], [7.027, 0.394, 8.283], [8.164, 6.399, 6.999], [9.021, 5.679, 4.526], [4.165, 4.088, 3.91], [6.636, 4.118, 7.064], [5.382, 6.221, 5.402], [8.054, 2.099, 10.947], [3.304, 0.754, 0.072], [2.4, 3.245, 9.438], [10.373, 9.555, 1.719], [9.818, 8.564, 6.898], [9.653, 2.171, 3.434], [5.796, 10.81, 10.469], [3.787, 0.788, 8.286], [2.767, 1.482, 5.696], [6.438, 8.776, 8.99], [5.322, 2.096, 1.501], [10.721, 8.142, 4.586], [4.108, 8.145, 1.182], [2.465, 5.216, 1.797], [6.187, 6.067, 8.572], [2.209, 4.785, 7.068], [2.441, 10.481, 2.074], [6.114, 6.284, 2.282], [6.984, 10.651, 5.506], [9.537, 7.198, 2.335], [7.26, 0.814, 2.994], [8.434, 9.975, 10.212], [9.216, 10.479, 4.043], [4.165, 9.396, 6.747], [6.59, 3.791, 3.168], [10.661, 0.703, 9.043], [8.935, 3.002, 6.101], [10.443, 7.731, 10.529], [4.516, 0.883, 3.676], [0.818, 5.556, 9.793], [1.333, 7.353, 2.476], [2.255, 7.557, 6.619], [10.929, 5.044, 2.696], [4.369, 3.378, 6.341], [10.716, 5.824, 6.38], [2.582, 9.411, 4.695], [5.265, 2.557, 9.837], [5.413, 9.009, 3.744]], "Si": [[1.421, 5.763, 2.887], [6.835, 4.888, 1.998], [7.44, 5.271, 7.875], [9.435, 5.7, 3.015], [1.881, 0.01, 0.591], [6.964, 10.228, 9.445], [2.638, 9.095, 6.31]]}}, "run_times": ["melt and quench on the learned potential PET-MAD-S 1.6 (with VASP's single points, to correct its pressure), 6 runs (97 to 102 atoms): 7,129 to 14,364 s each on 4 vCPUs (AMD EPYC).", "r²SCAN+rVV10 relaxation in VASP, 6 runs (97 to 102 atoms): 379 to 1,625 s each on 16 vCPUs (AMD EPYC, Intel Xeon).", "r²SCAN response to a field in VASP, 4 runs (100 to 102 atoms): 1,531 to 3,650 s each on 16 vCPUs (AMD EPYC).", "r²SCAN+rVV10 force constants in VASP, 4 runs (100 to 102 atoms): 702 to 1,624 s each on 16 vCPUs (AMD EPYC).", "r²SCAN+rVV10 elastic constants in VASP, 6 runs (97 to 102 atoms): 1,029 to 2,543 s each on 16 vCPUs (AMD EPYC, Intel Xeon).", "HSE06 levels in VASP, 4 runs (100 to 102 atoms): 310 to 385 s each on 16 vCPUs (AMD EPYC, Intel Xeon).", "r²SCAN optical spectrum in VASP, 4 runs (100 to 102 atoms): 722 to 1,377 s each on 16 vCPUs (AMD EPYC, Intel Xeon)."]}